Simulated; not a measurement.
{"formula": "Hf4Nb2Ga3C3", "space_group": "C2/c", "property": "relaxed structure and formation energy", "method": {"name": "r²SCAN", "program": "dft", "known_error": "On alloys and other crystals with few anions or none in our tests, it missed measured formation enthalpies by 0.05 eV per atom and volumes by 1.5% on average. Its competing phases and elements may have used any of our builds. Put on one zero, their energies agreed within 0.13 meV per atom in nine of ten, but about one magnetic run in fifty ended in another state."}, "notes": ["A learned potential took the relaxation's first steps, and DFT finished it. No distortion of lower symmetry was looked for, except any that an order of spins or orbitals brings, so the crystal may be unstable against one.", "The values with spin–orbit coupling rest on a further run, with no atom moved. All the others leave it out.", "The hull is built from a list of measured and predicted phases of these elements, in the same method. Most of those were relaxed by a learned potential and then loosely by DFT, which in a few left the potential's cell as it was.", "In our tests the cohesive energies of 22 transition metals missed by 0.4 eV per atom on average, and a compound carries its elements' errors in proportion.", "The states at the Fermi level are averaged over about 0.1 eV.", "A label such as Hf1 counts that element's sites, in the structure's order.", "Our list of phases has no other structure of this formula, so none was compared."], "values": {"formation_energy_eV_per_atom": -0.787, "energy_above_hull_meV_per_atom": 13, "cohesive_energy_eV_per_atom": 6.59, "band_gap_eV": 0.0, "states_at_fermi_level_per_eV_per_atom": 0.34, "unenhanced_sommerfeld_coefficient_mJ_per_K2_per_mol_of_atoms": 0.8, "density_g_per_cm3": 10.21, "volume_Å3_per_atom": 15.51, "magnetic_order": "none", "formation_energy_with_spin_orbit_eV_per_atom": -0.788, "band_gap_with_spin_orbit_eV": 0.0, "states_at_fermi_level_with_spin_orbit_per_eV_per_atom": 0.34, "dimensions_of_bonding": 3, "is_polar": false, "nearest_neighbours_Å": {"Nb–C": 2.18, "Hf–C": 2.25, "Nb–Ga": 2.84}, "neighbours": {"Hf1 and Hf2": "3 C at 2.25 to 2.27 Å, 3 Ga at 2.90 to 2.91 Å, 4 Nb at 3.07 to 3.26 Å and 5 Hf at 3.17 to 3.26 Å", "Nb": "3 C (1 at 2.18 and 2 at 2.19 Å), 3 Ga (2 at 2.84 and 1 at 2.85 Å), 1 Nb at 2.97 Å and 8 Hf (2 at 3.07, 4 at 3.22 and 2 at 3.26 Å)", "Ga1 and Ga2": "2 Nb at 2.84 to 2.85 Å, 4 Hf at 2.90 to 2.91 Å and 2 Ga at 2.92 Å", "C1": "2 Nb at 2.18 Å and 4 Hf at 2.27 Å [CNb₂Hf₄ octahedron]", "C2": "2 Nb at 2.19 Å and 4 Hf (2 at 2.25 and 2 at 2.27 Å) [CNb₂Hf₄ octahedron, angles 85 to 94°]"}, "lowest_mixture_of_other_formulas": [{"formula": "Hf4GaC3", "space_group": "P6_3/mmc", "share_of_atoms": 0.667, "formation_energy_eV_per_atom": -0.989, "structure_is_from": "OQMD"}, {"formula": "Nb3Ga2", "space_group": "P4/mbm", "share_of_atoms": 0.208, "formation_energy_eV_per_atom": -0.449, "structure_is_from": "the Materials Project"}, {"formula": "NbGa2", "space_group": "Pnma", "share_of_atoms": 0.125, "formation_energy_eV_per_atom": -0.378, "structure_is_by_analogy": true}], "energy_above_that_mixture_meV_per_atom": 13}, "structure": {"cell": {"a": 9.684, "b": 5.595, "c": 14.118, "beta": 103.19}, "sites": [["Hf", "8f", 0.1147, 0.0803, 0.0937], ["Hf", "8f", 0.2173, 0.0848, 0.4063], ["Nb", "8f", 0.0569, 0.4156, 0.9167], ["Ga", "4e", 0, 0.8844, 0.25], ["Ga", "8f", 0.1506, 0.4324, 0.2491], ["C", "4c", 0.25, 0.25, 0], ["C", "8f", 0.0832, 0.2499, 0.5]], "relaxed_in": "r²SCAN", "before_relaxation": {"source": "a calculated one from the Open Quantum Materials Database", "space_group": "C2/c", "cell": {"a": 9.703, "b": 5.607, "c": 14.234, "beta": 103.1}, "sites": [["Hf", "8f", 0.1142, 0.0807, 0.0928], ["Hf", "8f", 0.218, 0.0843, 0.4072], ["Nb", "8f", 0.0566, 0.4157, 0.9163], ["Ga", "4e", 0, 0.8885, 0.25], ["Ga", "8f", 0.1523, 0.4289, 0.2493], ["C", "4c", 0.25, 0.25, 0], ["C", "8f", 0.0834, 0.2496, 0.5]]}}, "notes_on_the_results": {"notes": ["Through its 3 C, each Hf shares edges with 2 Hf and 1 Nb, and corners with 5 Hf (Hf–C–Hf 91 to 180°) and 4 Nb. Through its 3 C, Nb shares edges with 2 Hf and 1 Nb, and corners with 8 Hf and 1 Nb (Nb–C–Nb 180°). That count leaves out Ga.", "The formation energy is relative to hcp Hf, bcc Nb, α-Ga and graphite.", "No lower state came from starting with parallel or opposed spins."]}, "run_times": {"relaxation_and_ground_state": ["The learned potential PET-MAD, first guess at the structure, which DFT may not use (24 atoms): 5 s on 4 vCPUs (AMD EPYC).", "r²SCAN single point, 12 runs: from 12 s (24 atoms, 120 k-points, light settings) to 2.5 min (48 atoms, 60 k-points, spin-polarised, light settings) on 16 vCPUs, summing to 9.0 min.", "r²SCAN relaxation, 2 runs (24 atoms): 29 s (120 k-points, 5 steps) and 91 s (243 k-points, 4 steps) on 16 vCPUs (Intel Xeon).", "r²SCAN single point with band energies (24 atoms, 144 k-points, bands at 164 k-points): 83 s on 16 vCPUs (AMD EPYC).", "r²SCAN single point with density of states (24 atoms, 54 k-points, 432-point k-mesh for the density of states): 62 s on 16 vCPUs (Intel Xeon).", "r²SCAN+SOC single point with density of states (24 atoms, 54 k-points, 432-point k-mesh for the density of states): 1.9 min on 16 vCPUs (Intel Xeon).", "Together these used 4.1 vCPU-hours."]}}